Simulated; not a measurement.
{"formula": "Sr2Ca2CoFe3O12", "space_group": "Pm", "property": "electric field gradients and quadrupole couplings", "method": {"name": "r²SCAN+U (U = 2.3 eV on Co and 2.5 eV on Fe)", "program": "dft", "known_error": "In our tests on 74 crystals, none a known magnet or with a U, 83 quadrupole couplings lay typically 10% from the measured ones, but small ones can be far off, and in four salts with nearly degenerate d orbitals Fe's Mössbauer splittings were mostly 1.6 to 3 times too large."}, "notes": ["The gradients are for atoms at rest. Vzz is the tensor's principal value of largest size. A coupling is the size of eQVzz/h, for the isotope's tabulated quadrupole moment Q (Stone, IAEA, INDC(NDS)-0833, 2021). A site's number counts its element's sites in the structure's order.", "The gradients are those of the magnetic state, whose order, uneven filling of the orbitals or slight distortion can give a site a gradient or an asymmetry that the structure's symmetry forbids. Where it makes a site's atoms differ, the largest is given. An NQR line leaves out the hyperfine field of that order, which would split it.", "The remaining notes are on the crystal's structure and ground state.", "r²SCAN+U can choose the wrong magnetic order, or give one to a crystal that really has none."], "caution": "Some of these results are doubtful; see the notes after them.", "structure": {"cell": {"a": 7.577, "b": 7.63, "c": 7.663, "beta": 89.71}, "sites": [["Sr", "1a", 0.0074, 0, 0.0021], ["Sr", "1a", 0.5032, 0, 0.0048], ["Sr", "1b", 0, 0.5, 0], ["Sr", "1b", 0.4807, 0.5, 0.5032], ["Ca", "1a", -0.0067, 0, 0.503], ["Ca", "1a", 0.4831, 0, 0.5044], ["Ca", "1b", -0.0207, 0.5, 0.4961], ["Ca", "1b", 0.4928, 0.5, 0.0012], ["Co", "2c", 0.2438, 0.2505, 0.7489], ["Fe", "2c", 0.2435, 0.2508, 0.2547], ["Fe", "2c", 0.7435, 0.2494, 0.2543], ["Fe", "2c", 0.7439, 0.2496, 0.7507], ["O", "1a", 0.2257, 0, 0.707], ["O", "1a", 0.2224, 0, 0.2892], ["O", "1a", 0.7648, 0, 0.2329], ["O", "1a", 0.7599, 0, 0.7723], ["O", "1b", 0.2726, 0.5, 0.2204], ["O", "1b", 0.2712, 0.5, 0.7889], ["O", "1b", 0.7276, 0.5, 0.2756], ["O", "1b", 0.7357, 0.5, 0.7274], ["O", "2c", 0.0058, 0.264, 0.7663], ["O", "2c", 0.2166, 0.2874, 0.4934], ["O", "2c", 0.2618, 0.224, 1.0122], ["O", "2c", 0.4834, 0.2302, 0.7283], ["O", "2c", 0.4942, 0.2254, 0.2801], ["O", "2c", 0.7204, 0.2743, -0.0004], ["O", "2c", 0.7672, 0.227, 0.5051], ["O", "2c", 0.9928, 0.2698, 0.2372]], "relaxed_in": "r²SCAN+U (U = 2.3 eV on Co and 2.5 eV on Fe)", "starting_structure": "a calculated one from the Materials Project"}, "values": {"sites": {"Sr1": {"Vzz_1e21_V_per_m2": 2.57, "asymmetry": 0.35, "isotope": "87Sr", "quadrupole_coupling_size_MHz": 19.0, "highest_NQR_line_MHz": 3.13}, "Sr2": {"Vzz_1e21_V_per_m2": 4.52, "asymmetry": 0.04, "isotope": "87Sr", "quadrupole_coupling_size_MHz": 33.3, "highest_NQR_line_MHz": 5.56}, "Sr3": {"Vzz_1e21_V_per_m2": 3.88, "asymmetry": 0.41, "isotope": "87Sr", "quadrupole_coupling_size_MHz": 28.6, "highest_NQR_line_MHz": 4.7}, "Sr4": {"Vzz_1e21_V_per_m2": 2.69, "asymmetry": 0.55, "isotope": "87Sr", "quadrupole_coupling_size_MHz": 19.8, "highest_NQR_line_MHz": 3.22}, "Ca1": {"Vzz_1e21_V_per_m2": -3.01, "asymmetry": 0.23, "isotope": "43Ca", "quadrupole_coupling_size_MHz": 2.97, "highest_NQR_line_MHz": 0.632}, "Ca2": {"Vzz_1e21_V_per_m2": 2.59, "asymmetry": 0.47, "isotope": "43Ca", "quadrupole_coupling_size_MHz": 2.56, "highest_NQR_line_MHz": 0.535}, "Ca3": {"Vzz_1e21_V_per_m2": 2.25, "asymmetry": 0.26, "isotope": "43Ca", "quadrupole_coupling_size_MHz": 2.22, "highest_NQR_line_MHz": 0.473}, "Ca4": {"Vzz_1e21_V_per_m2": -3.23, "asymmetry": 0.22, "isotope": "43Ca", "quadrupole_coupling_size_MHz": 3.19, "highest_NQR_line_MHz": 0.679}, "Co": {"Vzz_1e21_V_per_m2": 13.4, "asymmetry": 0.15, "Vzz_axis": "towards a neighbouring O", "isotope": "59Co", "quadrupole_coupling_size_MHz": 136, "highest_NQR_line_MHz": 29.2}, "Fe1": {"Vzz_1e21_V_per_m2": -2.77, "asymmetry": 0.29}, "Fe2": {"Vzz_1e21_V_per_m2": -1.4, "asymmetry": 0.99}, "Fe3": {"Vzz_1e21_V_per_m2": 2.41, "asymmetry": 0.16}, "O1": {"Vzz_1e21_V_per_m2": 14.4, "asymmetry": 0.02, "isotope": "17O", "quadrupole_coupling_size_MHz": 8.92, "highest_NQR_line_MHz": 2.67}, "O2": {"Vzz_1e21_V_per_m2": 13.4, "asymmetry": 0.02, "isotope": "17O", "quadrupole_coupling_size_MHz": 8.29, "highest_NQR_line_MHz": 2.49}, "O3": {"Vzz_1e21_V_per_m2": 12.4, "asymmetry": 0.07, "isotope": "17O", "quadrupole_coupling_size_MHz": 7.69, "highest_NQR_line_MHz": 2.31}, "O4": {"Vzz_1e21_V_per_m2": 11.2, "asymmetry": 0.14, "isotope": "17O", "quadrupole_coupling_size_MHz": 6.96, "highest_NQR_line_MHz": 2.08}, "O5": {"Vzz_1e21_V_per_m2": 13.6, "asymmetry": 0.14, "isotope": "17O", "quadrupole_coupling_size_MHz": 8.41, "highest_NQR_line_MHz": 2.51}, "O6": {"Vzz_1e21_V_per_m2": 14.2, "asymmetry": 0.12, "isotope": "17O", "quadrupole_coupling_size_MHz": 8.79, "highest_NQR_line_MHz": 2.63}, "O7": {"Vzz_1e21_V_per_m2": 12.3, "asymmetry": 0.1, "isotope": "17O", "quadrupole_coupling_size_MHz": 7.59, "highest_NQR_line_MHz": 2.27}, "O8": {"Vzz_1e21_V_per_m2": 11.1, "asymmetry": 0.18, "isotope": "17O", "quadrupole_coupling_size_MHz": 6.86, "highest_NQR_line_MHz": 2.05}, "O9": {"Vzz_1e21_V_per_m2": 10.8, "asymmetry": 0.12, "isotope": "17O", "quadrupole_coupling_size_MHz": 6.7, "highest_NQR_line_MHz": 2.0}, "O10": {"Vzz_1e21_V_per_m2": 12.9, "asymmetry": 0.1, "isotope": "17O", "quadrupole_coupling_size_MHz": 8.01, "highest_NQR_line_MHz": 2.4}, "O11": {"Vzz_1e21_V_per_m2": 12.7, "asymmetry": 0.05, "isotope": "17O", "quadrupole_coupling_size_MHz": 7.88, "highest_NQR_line_MHz": 2.36}, "O12": {"Vzz_1e21_V_per_m2": 10.7, "asymmetry": 0.15, "isotope": "17O", "quadrupole_coupling_size_MHz": 6.63, "highest_NQR_line_MHz": 1.98}, "O13": {"Vzz_1e21_V_per_m2": 12.4, "asymmetry": 0.06, "isotope": "17O", "quadrupole_coupling_size_MHz": 7.69, "highest_NQR_line_MHz": 2.31}, "O14": {"Vzz_1e21_V_per_m2": 11.5, "asymmetry": 0.13, "isotope": "17O", "quadrupole_coupling_size_MHz": 7.09, "highest_NQR_line_MHz": 2.12}, "O15": {"Vzz_1e21_V_per_m2": 12.0, "asymmetry": 0.07, "isotope": "17O", "quadrupole_coupling_size_MHz": 7.4, "highest_NQR_line_MHz": 2.22}, "O16": {"Vzz_1e21_V_per_m2": 12.8, "asymmetry": 0.06, "isotope": "17O", "quadrupole_coupling_size_MHz": 7.93, "highest_NQR_line_MHz": 2.38}}}, "ground_state": {"method": "r²SCAN+U", "program": "dft", "energy_above_hull_meV_per_atom": 45, "magnetic_order": "ferromagnetic"}, "notes_on_the_results": {"notes": ["Among the atoms of Co, Vzz lies along 2 different directions.", "By Löwdin's projections, Co's d orbitals hold 6.91 electrons, and dxy + dx²−y² − (dxz + dyz)/2 − dz² is +0.65, with z along the axis of Vzz. These counts move charge from anions to cations, so they compare only between sites with like neighbours, and to about 0.03 electron. A positive imbalance makes Vzz more positive, but uneven p orbitals, which aren't counted, often outweigh it.", "At Sr1, Sr2, Sr3, Sr4, Ca1, Ca2, Ca3, Ca4, Fe1, Fe2, Fe3, O1, O2, O3, O4, O5, O6, O7, O8, O9, O10, O11, O12, O13, O14, O15 and O16, a coarser mesh of k-points may change the gradient by up to a quarter, or by 0.04 × 10²¹ V/m² where it is small.", "Where the asymmetry is near 1, Vzz's sign and axis say little.", "The remaining notes are on the crystal's structure and ground state.", "The electrons with a U may settle in several states, and this is the lowest that a search found in this cell.", "The crystal comes out as a metal with its U, which suits insulators: a U favours moments, and an order of charges or orbitals that would open a gap can be missed."]}, "run_times": {"this_property": ["r²SCAN+U single point with electric field gradients, 2 runs (40 atoms, spin-polarised): 4.3 min (128 k-points) and 6.8 min (240 k-points) on 16 vCPUs (AMD EPYC).", "r²SCAN+U single point (40 atoms, 200 k-points, spin-polarised): 6.6 min on 16 vCPUs (AMD EPYC).", "Together these used 4.7 vCPU-hours."]}}